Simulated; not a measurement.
{"formula": "Co3Ir", "space_group": "I4/mmm", "property": "Bader charges", "method": {"name": "r²SCAN, with Bader's analysis of the density", "program": "our DFT code", "known_error": "In our tests on over 100 crystals, our DFT code's and VASP's mean charges of an element differed by 0.01 e in the median, and by about 0.3 e at most, in perchlorates, where our DFT code's match a calculation with all the electrons."}, "notes": ["A Bader charge is not an oxidation state: in a salt it's usually smaller, and in an alloy it also counts how the atoms share the space.", "Our own script averages the atoms' charges, and gives any maximum of the density on a bond between two like atoms of a non-metal or metalloid to those atoms.", "Electrons between the atoms, as in an electride, count as an atom's unless the density has a maximum there.", "The values leave out spin–orbit coupling.", "The remaining notes are on the crystal's structure and ground state.", "r²SCAN puts the magnetic metals Cr, Fe and Co too low in energy beside many of their compounds, so one that has been made can seem unstable, most of all where that element is among its competing phases.", "The magnetic orders were compared without spin–orbit coupling, which is strong on Ir, and can change which is lowest.", "r²SCAN can give a metal moments that are too large, or that the real one lacks, and can choose the wrong order."], "caution": "The crystal's structure or ground state is in some doubt; see the notes after the results.", "values": {"mean_charges_e": {"Co": 0.29, "Ir": -0.86}, "mean_basin_volumes_Å3": {"Co": 10.3, "Ir": 17.2}}, "structure": {"cell": {"a": 3.649, "c": 7.231}, "sites": [["Co", "2a", 0, 0, 0], ["Co", "4d", 0, 0.5, 0.25], ["Ir", "2b", 0, 0, 0.5]], "relaxed_in": "r²SCAN", "starting_structure": "a calculated one from the Alexandria database"}, "ground_state": {"method": "r²SCAN", "program": "our DFT code", "energy_above_hull_meV_per_atom": 27, "magnetic_order": "ferromagnetic"}, "notes_on_the_results": {"notes": ["The remaining notes are on the crystal's structure and ground state.", "Another structure of this formula, one built by analogy with a form of Mn₃Ir, in space group P6_3/mmc, lies 11 meV per atom below the crystal."]}, "run_times": {"this_property": ["Our DFT code, r²SCAN single point with Bader charges (4 atoms, 4,500 k-points, spin-polarised): 81 s on 4 vCPUs (AMD EPYC)."]}}